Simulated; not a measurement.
{"formula": "Hf4PdC3", "space_group": "R-3m", "property": "relaxed structure and formation energy", "method": {"name": "r²SCAN", "program": "dft", "known_error": "On alloys and other crystals with few anions or none in our tests, it missed measured formation enthalpies by 0.05 eV per atom and volumes by 1.5% on average. Its competing phases and elements may have used any of our builds. Put on one zero, their energies agreed within 0.13 meV per atom in nine of ten, but about one magnetic run in fifty ended in another state."}, "notes": ["A learned potential took the relaxation's first steps, and DFT finished it. No distortion of lower symmetry was looked for, except any that an order of spins or orbitals brings, so the crystal may be unstable against one.", "The values with spin–orbit coupling rest on a further run, with no atom moved. All the others leave it out.", "The hull is built from a list of measured and predicted phases of these elements, in the same method. Most of those were relaxed by a learned potential and then loosely by DFT, which in a few left the potential's cell as it was.", "In our tests the cohesive energies of 22 transition metals missed by 0.4 eV per atom on average, and a compound carries its elements' errors in proportion.", "The states at the Fermi level are averaged over about 0.1 eV.", "A label such as Hf1 counts that element's sites, in the structure's order.", "Our list of phases has no other structure of this formula, so none was compared."], "values": {"formation_energy_eV_per_atom": -0.95, "energy_above_hull_meV_per_atom": 57, "cohesive_energy_eV_per_atom": 7.5, "band_gap_eV": 0.0, "states_at_fermi_level_per_eV_per_atom": 0.37, "unenhanced_sommerfeld_coefficient_mJ_per_K2_per_mol_of_atoms": 0.86, "density_g_per_cm3": 12.59, "volume_Å3_per_atom": 14.12, "magnetic_order": "none", "formation_energy_with_spin_orbit_eV_per_atom": -0.952, "band_gap_with_spin_orbit_eV": 0.0, "states_at_fermi_level_with_spin_orbit_per_eV_per_atom": 0.37, "dimensions_of_bonding": 3, "is_polar": false, "nearest_neighbours_Å": {"Hf–C": 2.24, "Hf–Pd": 2.86}, "neighbours": {"Hf1": "6 C (3 at 2.29 and 3 at 2.38 Å) and 12 Hf (3 at 3.21, 3 at 3.24 and 6 at 3.28 Å) [HfC₆ octahedron]", "Hf2": "3 C at 2.24 Å, 3 Pd at 2.86 Å and 9 Hf (3 at 3.24 and 6 at 3.28 Å)", "Pd": "6 Hf at 2.86 Å and 6 Pd at 3.28 Å [cuboctahedron]", "C1": "6 Hf at 2.29 Å", "C2": "6 Hf (3 at 2.24 and 3 at 2.38 Å)"}, "lowest_mixture_of_other_formulas": [{"formula": "Hf6C5", "space_group": "C2/m", "share_of_atoms": 0.825, "formation_energy_eV_per_atom": -1.04, "structure_is_from": "Alexandria"}, {"formula": "HfPd3", "space_group": "P6_3/mmc", "share_of_atoms": 0.125, "formation_energy_eV_per_atom": -0.881, "structure_is_from": "the Materials Project"}, {"formula": "Hf3Pd5", "space_group": "P4/mmm", "share_of_atoms": 0.05, "formation_energy_eV_per_atom": -0.797, "structure_is_by_analogy": true}], "energy_above_that_mixture_meV_per_atom": 57}, "structure": {"cell": {"a": 3.277, "c": 36.449}, "sites": [["Hf", "6c", 0, 0, 0.1311], ["Hf", "6c", 0, 0, 0.3922], ["Pd", "3a", 0, 0, 0], ["C", "3b", 0, 0, 0.5], ["C", "6c", 0, 0, 0.2416]], "relaxed_in": "r²SCAN", "before_relaxation": {"source": "a calculated one, made by putting other elements into a structure from the Materials Project or the Crystallography Open Database and relaxing it with the learned potential PET-OMat", "space_group": "R-3m", "cell": {"a": 3.28, "c": 36.663}, "sites": [["Hf", "6c", 0, 0, 0.1313], ["Hf", "6c", 0, 0, 0.3927], ["Pd", "3a", 0, 0, 0], ["C", "3b", 0, 0, 0.5], ["C", "6c", 0, 0, 0.2412]]}}, "notes_on_the_results": {"notes": ["Through its 6 C, Hf1 shares edges with 12 Hf, and corners with 6 Hf (Hf–C–Hf 175 to 180°). Through its 3 C, Hf2 shares edges with 3 Hf, and corners with 9 Hf (Hf–C–Hf 94 to 175°). That count leaves out Pd.", "The formation energy is relative to hcp Hf, fcc Pd (ferromagnetic in r²SCAN, unlike the real metal; the moments lower that metal by about 10 meV per Pd atom) and graphite.", "No lower state came from starting with parallel spins."]}, "run_times": {"relaxation_and_ground_state": ["The learned potential PET-MAD, first guess at the structure, which DFT may not use (8 atoms): 11 s on 4 vCPUs (AMD EPYC).", "r²SCAN single point, 5 runs (8 atoms): from 8 s (289 k-points, light settings) to 43 s (1,024 k-points) on 4 vCPUs (Intel Xeon), summing to 1.8 min.", "r²SCAN relaxation (8 atoms, 361 k-points, 5 steps): 20 s on 4 vCPUs (Intel Xeon 6975P-C).", "r²SCAN single point with band energies (8 atoms, 432 k-points, bands at 208 k-points): 41 s on 4 vCPUs (Intel Xeon).", "r²SCAN single point with density of states (8 atoms, 196 k-points, 1,568-point k-mesh for the density of states): 16 s on 4 vCPUs (Intel Xeon Platinum 8488C).", "r²SCAN+SOC single point with density of states (8 atoms, 196 k-points, 1,568-point k-mesh for the density of states): 64 s on 4 vCPUs (Intel Xeon 6975P-C).", "Together these used 17 vCPU-minutes."]}}